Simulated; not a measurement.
{"formula": "BaNd2CoS5", "space_group": "I4/mcm", "property": "surface energy and band edges", "of": {"face": "(1 0 1)", "termination": "half a plane of S, with Nd at 1.06 Å beneath it as cut"}, "method": {"name": "r²SCAN on a slab", "program": "our DFT code", "known_error": "Magnets with a gap are untested, and on ten faces of other crystals ionisation energies were on average 0.8 eV too low in r²SCAN and 0.4 eV off in HSE06, and up to 1.7 and 1.1 too low."}, "notes": ["The slab was started in the crystal's magnetic order, and no other was tried at the face.", "The band edges are the crystal's own, and leave out the face's states in the gap.", "The moments are sizes, for each element's outermost atoms, however deep those lie. Each is within a sphere whose radius is about 0.4 of its atom's shortest bond, so a change in that bond at the face changes the value by that alone.", "The cut leaves half of one plane on each side, and a face that ends in a whole plane can have very different values.", "The cut breaks 9.7 Nd–S (2.95 to 3.05 Å), 8.1 Ba–S (3.39 Å) and 3.2 Co–S (2.25 Å) bonds per nm², besides 1.6 Nd–Nd (3.63 Å) contacts, for the two new faces together.", "The slab's atoms weren't shaken in DFT, so any distortion that orders the orbitals at the face may have been missed. In our tests with a U on six faces whose ions have a choice of orbitals, shaking lowered two surface energies, by 12 and 23%.", "The band edges leave out the 4f levels of Nd, which may really lie in the gap and set the ionisation energy or the affinity.", "The slab is bare and stoichiometric. A learned potential (PET-OMat) chose its cut and starting positions, from which r²SCAN relaxed it, with its middle held. A reconstruction may have been missed.", "The remaining notes are on the crystal's structure and ground state.", "Nd is calculated as trivalent, with its 4f electrons held in the core, so their moment and levels are left out. Its PAW file is pslibrary's, regenerated with an added f projector that was set by agreement with VASP.", "r²SCAN can choose the wrong magnetic order, or give one to a crystal that really has none."], "caution": "The crystal's structure or ground state is in some doubt; see the notes after the results.", "values": {"surface_energy_J_per_m2": 0.8, "ionisation_energy_eV": 5.65, "electron_affinity_eV": 4.58, "gap_at_face_eV": 0.91, "empty_surface_states_below_conduction_bottom_eV": 0.16, "tensile_surface_stress_averaged_over_directions_N_per_m": 0.2, "outer_atoms_move_out_from_slab_middle_A": {"S": {"least": -0.06, "greatest": 0.12}}, "moment_within_spheres_of_topmost_atoms_μB": {"Co": 2.24}, "their_moment_within_spheres_in_the_crystal_μB": {"Co": 2.26}}, "structure": {"cell": {"a": 7.869, "c": 13.562}, "sites": [["Ba", "4a", 0, 0, 0.25], ["Nd", "8h", 0.163, 0.663, 0], ["Co", "4b", 0, 0.5, 0.25], ["S", "4c", 0, 0, 0], ["S", "16l", 0.1464, 0.6464, 0.3647]], "relaxed_in": "r²SCAN", "starting_structure": "a measured one from the Crystallography Open Database", "slab": {"atoms": 108, "thickness_A": 20.4, "surface_cell": {"a": 8.77, "b": 14.17, "gamma": 96.9}}}, "ground_state": {"method": "r²SCAN", "program": "our DFT code", "energy_above_hull_meV_per_atom": 5, "magnetic_order_without_4f_moments": "antiferromagnetic"}, "notes_on_the_results": {"notes": ["A calculation of the band edges in HSE06 failed.", "Another cut of this face gives 0.76 J/m².", "The remaining notes are on the crystal's structure and ground state.", "Without a U, the gap in r²SCAN of a compound with moments on an open d shell can be several times too narrow."]}, "run_times": {"this_property": ["The learned potential PET-OMat, first guess at the structure, which DFT may not use (18 atoms): 12 s on 4 vCPUs (AMD EPYC).", "The learned potential PET-OMat, screening and relaxations of candidate slabs, 4 runs (at most 96 atoms): from 62 s (1 face) to 4.3 min (12 faces) on 16 vCPUs (AMD EPYC), summing to 8.1 min.", "Our DFT code, r²SCAN relaxation in a fixed cell, 8 runs (spin-polarised, cell with vacuum): from 69 s (36 atoms, 9 k-points, 5 steps) to 13 min (108 atoms, 6 k-points, 6 steps) on 16 vCPUs, summing to 51 min.", "Our DFT code, r²SCAN single point, 15 runs (spin-polarised): from 73 s (36 atoms, 40 k-points) to 14 min (108 atoms, 8 k-points, cell with vacuum) on 16 vCPUs, summing to 70 min.", "Our DFT code, r²SCAN single point, 3 runs (18 atoms, spin-polarised): from 83 s (36 k-points) to 2.2 min (80 k-points) on 4 vCPUs (Intel Xeon), summing to 5.1 min.", "Our DFT code, r²SCAN single point with band energies, 4 runs (spin-polarised, cell with vacuum): from 4.8 min (108 atoms, 3 k-points, bands at 10 k-points) to 29 min (108 atoms, 8 k-points, bands at 17 k-points) on 16 vCPUs, summing to 62 min.", "Our DFT code, r²SCAN single point with band energies (18 atoms, 16 k-points, bands at 1 k-point, spin-polarised): 31 s on 4 vCPUs (Intel Xeon).", "Our DFT code, HSE06 single point with band energies (18 atoms, 16 k-points, bands at 4 k-points, spin-polarised): 6.2 min on 16 vCPUs (Intel Xeon).", "Our DFT code, HSE06 single point (72 atoms, 2 k-points, spin-polarised, cell with vacuum): 3.1 h on 32 vCPUs (Intel Xeon).", "Our DFT code, HSE06 single point (36 atoms, 9 k-points, spin-polarised, cell with vacuum): 4.1 h on 16 vCPUs (Intel Xeon).", "Our DFT code, HSE06 single point, out of memory, 2 runs (72 atoms, spin-polarised, cell with vacuum): 19 s (4 k-points) and 90 s (6 k-points) on 16 vCPUs (Intel Xeon).", "Together these used 219 vCPU-hours.", "These runs were for 4 cuts of its faces together."]}}